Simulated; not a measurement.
{"formula": "SrLaGa2", "space_group": "P2_1/m", "property": "orbital make-up of the electronic states", "method": {"name": "r²SCAN, with Löwdin's projections of the states", "program": "our DFT code", "known_error": "In our tests on 61 crystals, our DFT code and VASP agreed within 0.05 eV on a centre and 1 point on a share nine times in ten, but another choice of orbitals often changes a share by 10 to 60% of itself, and typically moves a centre by 0.1 eV, or by 0.3 for an early metal's d and 0.7 for a metal's p."}, "notes": ["Our DFT code projects the states on free atoms' orbitals, made orthogonal by Löwdin's method, and our own script averages over energy, so counts and shares are approximate.", "A shell's centre is the mean energy of the middle 80% of its filled states, over all its element's atoms, and its marks are the means around their 10% and 90% points. Its count includes its share of the bonds, so a formally empty shell has one too.", "Energies are from the Fermi level, and states are counted down to −12 eV, or −17 for La 5d, Ga 4s and Ga 4p. A shell may have gaps between its marks, so its centre is a mean and needn't be a level. Weight in a distant band can pull a mark far out, and the centre too.", "Densities of states are of both spins, and are converged to about 5%, except beside narrow peaks and in dips. Those at the Fermi level are averaged over about 0.1 eV, so beside a steep edge they take in its tail.", "The rest of the states lies in shells that aren't named, such as most elements' outer s, or in no orbital, as between the atoms. Most metals' empty p shells aren't projected on, so their neighbours' counts and shares take in part of that weight.", "The empty d shell of Sr is projected on for the shares, and not for the counts.", "The d shells of Sr and La are wide enough to take in part of the neighbours' states, so their weight in the filled states and at the Fermi level can be too high.", "The f shell of La is empty in the free atom, so its count is mixed in from other states, and its weight in the filled states and at the Fermi level depends much on the projection."], "structure": {"cell": {"a": 6.35, "b": 4.362, "c": 9.164, "beta": 110.93}, "sites": [["Sr", "2e", 0.2239, 0.25, 0.4323], ["La", "2e", 0.2193, 0.25, 0.9281], ["Ga", "2e", 0.6244, 0.25, 0.2614], ["Ga", "2e", 0.6334, 0.25, 0.8009]], "relaxed_in": "r²SCAN", "starting_structure": "a calculated one from the Alexandria database"}, "values": {"filled_shells": {"La 5d": {"electrons_per_atom": 2.1, "centre_eV": -1.49, "lower_mark_eV": -5.5, "upper_mark_eV": -0.2}, "La 4f": {"electrons_per_atom": 0.1, "centre_eV": -0.9, "lower_mark_eV": -3.8, "upper_mark_eV": -0.2}, "Ga 4s": {"electrons_per_atom": 1.2, "centre_eV": -5.74, "lower_mark_eV": -7.4, "upper_mark_eV": -3.0}, "Ga 4p": {"electrons_per_atom": 2.5, "centre_eV": -1.36, "lower_mark_eV": -4.9, "upper_mark_eV": -0.3}}, "states_at_the_fermi_level_per_eV_per_atom": 0.48, "mean_states_per_eV_per_atom_in_ranges_from_the_fermi_level": {"−1.5 to 0 eV": 0.87, "−0.3 to 0 eV": 0.89, "0 to 0.3 eV": 0.35, "0 to 1.5 eV": 0.69}, "shares_at_the_fermi_level_percent": {"Ga 4p": 49, "La 5d": 23, "Sr 4d": 17, "La 4f": 3, "Ga 4s": 2, "the rest": 6}, "states_at_the_fermi_level_per_eV_per_atom_of_its_element": {"Sr 4d": 0.33, "La 5d": 0.45, "La 4f": 0.058, "Ga 4s": 0.016, "Ga 4p": 0.47}}, "ground_state": {"method": "r²SCAN", "program": "our DFT code", "energy_above_hull_meV_per_atom": 20, "magnetic_order": "none"}, "notes_on_the_results": {"notes": ["Within 1.5 eV of the Fermi level the density of states, per eV and atom and averaged over about 0.1 eV, is highest (1.33) at −0.40 eV. It stays above half of that from −1.33 to −0.08 eV. Within 1.5 eV of the Fermi level it is lowest (0.33) at +0.15 eV."]}, "run_times": {"this_property": ["Our DFT code, r²SCAN single point with density of states, 2 runs (8 atoms, 192 k-points, 1,320-point k-mesh for the density of states): 31 to 36 s each on 16 vCPUs (AMD EPYC).", "Of these, the runs added for the analysis of the shells (methods run: r²SCAN) used 9.6 vCPU-minutes.", "Of these, the runs added for the analysis of the Fermi level (methods run: r²SCAN) used 8.3 vCPU-minutes.", "A calculation may also rest on runs that weren't added for it."]}}